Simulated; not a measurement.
{"formula": "RhPt9Al2", "space_group": "P4/mmm", "property": "orbital make-up of the electronic states", "method": {"name": "r²SCAN, with Löwdin's projections of the states", "program": "our DFT code", "known_error": "In our tests on 61 crystals, our DFT code and VASP agreed within 0.05 eV on a centre and 1 point on a share nine times in ten, but another choice of orbitals often changes a share by 10 to 60% of itself, and typically moves a centre by 0.1 eV, or by 0.3 for an early metal's d and 0.7 for a metal's p."}, "notes": ["Our DFT code projects the states on free atoms' orbitals, made orthogonal by Löwdin's method, and our own script averages over energy, so counts and shares are approximate.", "A shell's centre is the mean energy of the middle 80% of its filled states, over all its element's atoms, and its marks are the means around their 10% and 90% points. Its count includes its share of the bonds, so a formally empty shell has one too.", "Energies are from the Fermi level, and states are counted down to −12 eV, or −17 for Al 3p. A shell may have gaps between its marks, so its centre is a mean and needn't be a level. Weight in a distant band can pull a mark far out, and the centre too.", "Densities of states are of both spins, and are converged to about 5%, except beside narrow peaks and in dips. Those at the Fermi level are averaged over about 0.1 eV, so beside a steep edge they take in its tail.", "The rest of the states lies in shells that aren't named, such as most elements' outer s, or in no orbital, as between the atoms. Most metals' empty p shells aren't projected on, so their neighbours' counts and shares take in part of that weight.", "These states are calculated without spin–orbit coupling, which would split Pt 5d.", "The remaining notes are on the crystal's structure and ground state.", "The magnetic orders were compared without spin–orbit coupling, which is strong on Rh, and can change which is lowest.", "r²SCAN can give a metal moments that are too large, or that the real one lacks, and can choose the wrong order."], "caution": "The crystal's structure or ground state is in some doubt; see the notes after the results.", "values": {"filled_shells": {"Rh 4d": {"electrons_per_atom": 8.1, "centre_eV": -2.77, "lower_mark_eV": -5.8, "upper_mark_eV": -0.5}, "Pt 5d": {"electrons_per_atom": 8.9, "centre_eV": -3.68, "lower_mark_eV": -6.3, "upper_mark_eV": -1.1}, "Al 3p": {"electrons_per_atom": 2.1, "centre_eV": -5.16, "lower_mark_eV": -8.1, "upper_mark_eV": -1.8}}, "states_at_the_fermi_level_per_eV_per_atom": 0.94, "mean_states_per_eV_per_atom_in_ranges_from_the_fermi_level": {"−1.5 to 0 eV": 0.88, "−0.3 to 0 eV": 0.89, "0 to 0.3 eV": 0.93, "0 to 1.5 eV": 0.44}, "shares_at_the_fermi_level_percent": {"Pt 5d": 73, "Rh 4d": 18, "Al 3p": 2, "the rest": 7}, "states_at_the_fermi_level_per_eV_per_atom_of_its_element": {"Rh 4d": 1.99, "Pt 5d": 0.92, "Al 3p": 0.12}}, "structure": {"cell": {"a": 3.905, "c": 11.678}, "sites": [["Rh", "1a", 0, 0, 0], ["Pt", "1c", 0.5, 0.5, 0], ["Pt", "2e", 0, 0.5, 0.5], ["Pt", "2h", 0.5, 0.5, 0.3348], ["Pt", "4i", 0, 0.5, 0.1695], ["Al", "2g", 0, 0, 0.3336]], "relaxed_in": "r²SCAN", "starting_structure": "a calculated one from the Alexandria database"}, "ground_state": {"method": "r²SCAN", "program": "our DFT code", "energy_above_hull_meV_per_atom": 31, "magnetic_order": "ferromagnetic", "kind_of_order_is_decided_in_this_method": false}, "notes_on_the_results": {"notes": ["Within 1.5 eV of the Fermi level the density of states, per eV and atom and averaged over about 0.1 eV, is highest (1.13) at the lower end of that range. Within 1.5 eV of the Fermi level it is lowest (0.18) at +1.25 eV.", "The remaining notes are on the crystal's structure and ground state.", "The magnetic order is undecided, since the lowest states are too close to rank with confidence."]}, "run_times": {"this_property": ["Our DFT code, r²SCAN single point with density of states (12 atoms, 243 k-points, 1,734-point k-mesh for the density of states, spin-polarised): 44 s on 16 vCPUs (AMD EPYC)."]}}